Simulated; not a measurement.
{"formula": "NbVWRu", "space_group": "F-43m", "property": "plasma frequency and Fermi velocity", "method": {"name": "r²SCAN", "program": "The DFT code and BoltzTraP2 26.3.1", "known_error": "In our tests on 28 metals, its plasma frequencies missed the measured ones by 13% in the median and were mostly too high, most of all in the magnets Fe and FeSn, at 1.7 and 2.6 times the measured."}, "notes": ["BoltzTraP2 interpolated the bands from 286 irreducible k-points. The sums over the Fermi surface are at 300 K, without spin–orbit coupling. The plasma frequency is Drude's, unscreened. All electrons are taken to have one mean free path λ, which isn't calculated. Correlations that make electrons heavier are left out."], "structure": {"cell": {"a": 6.227}, "sites": [["Nb", "4a", 0, 0, 0], ["V", "4b", 0.5, 0.5, 0.5], ["W", "4c", 0.25, 0.25, 0.25], ["Ru", "4d", 0.75, 0.75, 0.75]], "relaxed_in": "r²SCAN", "starting_structure": "a calculated one from the Alexandria database"}, "values": {"plasma_frequency_eV": 3.3, "rms_fermi_velocity_1e5_m_per_s": 4.11, "resistivity_times_mean_free_path_1e-16_ohm_m2": 21.2}, "ground_state": {"method": "r²SCAN", "program": "dft", "energy_above_hull_meV_per_atom": 74, "magnetic_order": "none"}, "notes_on_the_results": {"notes": ["On their own k-mesh, these sums have 0.37 states per eV and atom at the Fermi level.", "The remaining notes are on the crystal's structure and ground state.", "Spin–orbit coupling takes the ground state's density of states at the Fermi level from 0.38 to 0.29 per eV per atom."]}, "run_times": {"this_property": ["r²SCAN single point with band energies, 5 runs (4 atoms, 9×9×9 k-mesh): from 12 s (bands at 56 k-points) to 38 s (bands at 286 k-points) on 4 vCPUs (Intel Xeon), summing to 2.1 min.", "BoltzTraP2, band interpolation and Boltzmann transport, 3 runs (4 atoms, 4 bands): from 6 s (56 irreducible k-points) to 8 s (286 irreducible k-points) on 4 vCPUs (AMD EPYC), summing to 22 s.", "Together these used 9.8 vCPU-minutes."]}}